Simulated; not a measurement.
{"formula": "MoO3", "space_group": "P2_1/c", "property": "surface energy and band edges", "of": {"face": "(0 0 1)", "termination": "half a plane of O, with Mo2O3 at 1.68 Å, O at 1.82 Å, O at 2.14 Å, Mo2O3 at 2.28 Å and 4 O at 3.94 Å beneath it as cut"}, "method": {"name": "r²SCAN on a slab, with HSE06 for the band edges that are marked so", "program": "dft", "known_error": "In our tests on ten faces, ionisation energies were on average 0.4 eV off in HSE06 and 0.8 in r²SCAN, and up to 1.1 and 1.7 too low (MgO), and seven faces' affinities 0.3 and 0.4 eV off on average, and up to 0.9 and 1.2; the surface energy is untested."}, "notes": ["The band edges are the crystal's own, and leave out the face's states in the gap.", "The cut leaves half of one plane on each side, and a face that ends in a whole plane can have very different values.", "The cut breaks 7.3 Mo–O (2.28 Å) bonds per nm², for the two new faces together.", "The slab is bare and stoichiometric. A learned potential (PET-OMat) chose its cut and starting positions, from which r²SCAN relaxed it, with its middle held. A reconstruction may have been missed.", "The remaining notes are on the crystal's structure and ground state.", "The gap in r²SCAN is typically 20 to 30% too narrow, by our tests."], "structure": {"cell": {"a": 7.192, "b": 7.62, "c": 10.526, "beta": 131.97}, "sites": [["Mo", "4e", 0.0389, 0.0436, 0.2871], ["Mo", "4e", 0.4589, 0.5349, 0.7083], ["O", "4e", 0.0221, 0.239, 0.7294], ["O", "4e", 0.2073, 0.0139, 0.9976], ["O", "4e", 0.2136, 0.0538, 0.5039], ["O", "4e", 0.284, 0.5351, 0.2835], ["O", "4e", 0.2864, 0.5357, 0.7883], ["O", "4e", 0.4894, 0.739, 0.2071]], "relaxed_in": "r²SCAN", "starting_structure": "a calculated one from the Materials Project", "slab": {"atoms": 96, "thickness_A": 23.5, "surface_cell": {"a": 7.19, "b": 7.62, "gamma": 90.0}}}, "values": {"surface_energy_J_per_m2": 0.29, "ionisation_energy_eV": 8.18, "electron_affinity_eV": 6.23, "ionisation_energy_hse06_eV": 8.9, "electron_affinity_hse06_eV": 6.07, "gap_at_face_eV": 1.53, "filled_surface_states_above_valence_top_eV": 0.17, "empty_surface_states_below_conduction_bottom_eV": 0.25, "tensile_surface_stress_averaged_over_directions_N_per_m": 0.7, "outer_atoms_move_out_from_slab_middle_A": {"O": 0.14}}, "measured": ["Measured on MoO3 (Pnma): electron affinity 6.4 eV.", "Measured on MoO3 (Pnma): ionisation energy 9.5 eV."], "ground_state": {"method": "r²SCAN", "program": "dft", "energy_above_hull_meV_per_atom": 0, "magnetic_order": "none"}, "run_times": {"this_property": ["The learned potential PET-OMat, first guess at the structure, which DFT may not use (32 atoms): 10 s on 4 vCPUs (Intel Xeon).", "The learned potential PET-OMat, screening and relaxations of candidate slabs, 3 runs (at most 128 atoms): from 3.7 min (1 face) to 18 min (12 faces) on 16 vCPUs, summing to 25 min.", "r²SCAN relaxation in a fixed cell, 5 runs (9 k-points, cell with vacuum): from 32 s (64 atoms, 7 steps) to 79 s (96 atoms, 6 steps) on 16 vCPUs (AMD EPYC), summing to 4.3 min.", "r²SCAN single point, 7 runs (cell with vacuum): from 13 s (64 atoms, 4 k-points) to 54 s (96 atoms, 9 k-points) on 16 vCPUs, summing to 3.3 min.", "r²SCAN single point, 3 runs (32 atoms, 36 k-points): 18 to 20 s each on 4 vCPUs (AMD EPYC), summing to 57 s.", "r²SCAN single point with band energies, 2 runs (96 atoms, 9 k-points, bands at 20 k-points, cell with vacuum): 61 s to 1.9 min each on 16 vCPUs (AMD EPYC).", "r²SCAN single point with band energies, 2 runs (32 atoms, bands at 1 k-point): 14 s (3×3×3 k-mesh) and 16 s (24 k-points) on 4 vCPUs (AMD EPYC).", "HSE06 single point (32 atoms, 24 k-points): 35 s on 16 vCPUs (AMD EPYC).", "HSE06 single point, 2 runs (64 atoms, 4 k-points, cell with vacuum): 17 to 54 min each on 16 vCPUs (AMD EPYC).", "Together these used 29 vCPU-hours.", "These runs were for 3 cuts of its faces together."]}}